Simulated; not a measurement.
{"formula": "NH3BH3", "space_group": "Cmc2_1", "property": "relaxed structure and formation energy", "method": {"name": "r²SCAN+rVV10", "program": "dft", "known_error": "On molecular and organic crystals with hydrogen in our tests, none with a Hubbard U, it put 14 formation energies 0.1 eV per atom below their measured enthalpies, and made volumes 5% too small, on average. Its competing phases and elements may have used any of our builds. Put on one zero, their energies agreed within 0.13 meV per atom in nine of ten, but about one magnetic run in fifty ended in another state."}, "notes": ["The hull is built from a list of measured and predicted phases of these elements, in the same method. Most of those were relaxed by a learned potential and then loosely by DFT, which in a few left the potential's cell as it was.", "The formation energy leaves out zero-point energy, which matters with so much hydrogen, and in our tests those of compounds rich in N–H bonds lay 0.06 to 0.19 eV per atom below their measured enthalpies.", "The cohesive energy is relative to free atoms, and not to free molecules.", "A label such as H1 counts that element's sites, in the structure's order.", "Another structure of this formula may hold other molecules, as an isomer does, and then isn't a form of the same compound.", "The relaxed crystal is itself among the listed phases, one from the Materials Project.", "In a crystal of molecules, the gap in r²SCAN+rVV10 was typically 35 to 45% narrower than by G₀W₀ in our tests."], "structure": {"cell": {"a": 5.98, "b": 6.585, "c": 6.027}, "sites": [["N", "4a", 0, 0.2166, 0], ["H", "4a", 0, 0.2391, 0.3801], ["H", "4a", 0, 0.3065, 0.8618], ["H", "8b", 0.1378, 0.1259, 0.9887], ["H", "8b", 0.1671, 0.4569, 0.2154], ["B", "4a", 0, 0.3506, 0.2189]], "relaxed_in": "r²SCAN+rVV10", "before_relaxation": {"source": "a calculated one from the Materials Project", "space_group": "P2_1", "cell": {"a": 4.512, "b": 5.503, "c": 4.701, "beta": 92.14}, "sites": [["N", "2a", 0.2063, 0, 0.3145], ["H", "2a", 0.0223, 0.5032, 0.7011], ["H", "2a", 0.2456, 0.5843, 0.2627], ["H", "2a", 0.2658, 0.0131, 0.528], ["H", "2a", 0.2741, 0.1596, 0.2241], ["H", "2a", 0.2757, 0.7822, 0.9076], ["H", "2a", 0.3875, 0.2777, 0.8089], ["B", "2a", 0.3441, 0.7697, 0.16]]}}, "values": {"formation_energy_eV_per_atom": -0.308, "energy_above_hull_meV_per_atom": 47, "cohesive_energy_eV_per_atom": 3.45, "band_gap_eV": 6.45, "gap_is_direct": false, "least_direct_gap_eV": 6.7, "density_g_per_cm3": 0.86, "volume_Å3_per_atom": 7.42, "magnetic_order": "none", "dimensions_of_bonding": 0, "is_polar": true, "nearest_neighbours_Å": {"N–H": 1.02, "H–B": 1.22}, "neighbours": {"N": "3 H at 1.02 Å and 1 B at 1.59 Å", "H1": "1 B at 1.22 Å", "H2": "1 N at 1.02 Å", "H3": "1 N at 1.02 Å", "H4": "1 B at 1.22 Å", "B": "3 H at 1.22 Å and 1 N at 1.59 Å"}, "lowest_mixture_of_other_formulas": [{"formula": "H2", "space_group": "I4/mmm", "share_of_atoms": 0.75, "formation_energy_eV_per_atom": -0.004, "structure_is_from": "the Materials Project"}, {"formula": "BN", "space_group": "P6_3/mmc", "share_of_atoms": 0.25, "formation_energy_eV_per_atom": -1.409, "structure_is_from": "the Materials Project"}], "energy_above_that_mixture_meV_per_atom": 47}, "measured": ["Measured on H3NBH3 (tetragonal (high-temperature), I4mm): density 0.74 g/cm³ (from X-ray cell).", "Measured on NH3BH3 (I4mm): density 0.74 g/cm³.", "Measured on BH6N (Pmn21): volume 8.22 Å³/atom (200 K, diffraction)."], "notes_on_the_results": {"notes": ["DFT reaches this structure both by itself and after a learned potential has taken the relaxation's first steps. No distortion of lower symmetry was looked for, except any that an order of spins or orbitals brings, so the crystal may be unstable against one.", "The crystal's relaxation began in space group P2_1 with 16 atoms in the primitive cell, and ended within 0.03 Å of the higher symmetry of space group Cmc2_1.", "The strongest bonds, judged by their lengths, form separate NH₃BH₃ groups, and the shortest contact between those is H–H at 2.05 Å. Between atoms other than H it is N–B at 3.32 Å.", "The formation energy is relative to N₂ molecules, H₂ molecules and α-rhombohedral B.", "Another structure of this formula, a measured one (COD 4116439) in space group Pmn2_1, lies 1 meV per atom above the crystal, which counts as a tie, and its volume is about 3% larger.", "No moments survive from a start with parallel spins.", "The band gap is indirect, from Γ to a point near k = (0, 0.39, 0). The least direct gap lies at a point near k = (0, 0.3, 0). Here k is in the reciprocal axes of the conventional cell."]}, "run_times": {"relaxation_and_ground_state": ["r²SCAN+rVV10 single point, 2 runs (16 atoms, 72 k-points, spin-polarised): 6 s each on 4 vCPUs (AMD EPYC).", "r²SCAN+rVV10 relaxation, 4 runs (16 atoms): from 5 s (72 k-points, 2 steps) to 24 s (72 k-points, 11 steps) on 4 vCPUs, summing to 46 s.", "r²SCAN+rVV10 relaxation (16 atoms, 294 k-points, 2 steps): 3 s on one H100 GPU.", "r²SCAN+rVV10 single point with band energies, 3 runs (16 atoms, 72 k-points): from 5 s (bands at 10 k-points) to 12 s (bands at 34 k-points) on 4 vCPUs (Intel Xeon), summing to 27 s.", "Together these used 5.7 vCPU-minutes and 3 s of an H100."]}}